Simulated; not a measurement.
{"formula": "CrI3", "space_group": "R-3", "property": "one free layer's structure and bands, and the energy to peel it off the crystal", "method": {"name": "r²SCAN+U+rVV10 (U = 1 eV on Cr), with HSE06 for the gap that is marked so", "program": "dft", "known_error": "Layers with moments or a Hubbard U are all but untested against measurement, and in our tests of r²SCAN+rVV10 on others its exfoliation energies lay within the wide scatter of measurements for three crystals and 35% under the one measurement for a fourth, the gaps of 11 monolayers were on average a fifth narrower than tunnelling spectra give on a substrate (which itself narrows them), and the ionisation energies of three dichalcogenides were within 0.15 eV of the usual values on a substrate, so that with the narrow gaps their affinities came out 0.4 to 0.6 eV too large, while wide-gap BN's ionisation energy was 1.5 eV too small. Those tests were all without HSE06."}, "notes": ["The layer's gap and levels depend on the Hubbard U, and on the program: in our tests on three such layers, two programs' gaps differed by 0.03 to 0.5 eV.", "The layer's other figures leave out spin–orbit coupling.", "The free layer keeps the order of spins that it has within the crystal, and no other was tried.", "The shortest contact between the crystal's layers is I–I.", "The layer was relaxed with about 14 Å of vacuum between its images, keeping its symmetry, and wasn't tested for distortions or unstable vibrations. Its cell is converged to about 0.3% by its stress, with any steps made between relaxations in fixed cells.", "The space group and the ground state are the bulk crystal's, as are the sizes of the errors in the later notes, though their warnings about the method hold for the layer too.", "The remaining notes are on the crystal's structure and ground state.", "In our tests on five chlorides and bromides, the gap in r²SCAN with a U was up to 1.5 eV too narrow.", "With spin–orbit coupling a gap in r²SCAN+U+rVV10 is usually too narrow, so it needn't be nearer the real one than the gap without.", "r²SCAN+U+rVV10 can choose the wrong magnetic order, or give one to a crystal that really has none."], "caution": "Some of these results are doubtful; see the notes after them.", "values": {"exfoliation_energy_meV_per_Å2": 13.9, "exfoliation_energy_meV_per_atom": 72, "layer_band_gap_eV": 1.38, "layer_gap_is_direct": true, "layer_valence_top_at": "Γ", "layer_conduction_bottom_at": "Γ", "layer_band_gap_hse06_eV": 2.0, "layer_band_gap_with_spin_orbit_eV": 1.0, "layer_ionisation_energy_eV": 6.12, "layer_electron_affinity_eV": 4.74, "layer_magnetic_order": "ferromagnetic", "layer_net_moment_μB_per_formula_unit": 3.0, "layer_thickness_between_outermost_nuclei_Å": 3.15, "layer_strain_when_freed_percent": 0.0, "layer_spacing_in_the_crystal_Å": 6.64, "shortest_contact_between_layers_Å": 4.16}, "structure": {"free_layer": {"layer_group_in_its_standard_setting": "p-31m", "cell": {"a": 6.914, "b": 6.914, "gamma": 120.0}, "columns": ["element", "x", "y", "height_Å", "moment_within_its_sphere_μB"], "atoms": [["Cr", 0.3333, 0.6667, 0.0, 3.18], ["Cr", 0.6667, 0.3333, 0.0, 3.18], ["I", 0.0, 0.3527, -1.574, -0.1], ["I", 0.3527, 0.0, -1.574, -0.1], ["I", 0.6473, 0.6473, -1.574, -0.1], ["I", 0.0, 0.6473, 1.574, -0.1], ["I", 0.3527, 0.3527, 1.574, -0.1], ["I", 0.6473, 0.0, 1.574, -0.1]], "relaxed_in": "r²SCAN+U+rVV10 (U = 1 eV on Cr)"}, "bulk_crystal": {"cell": {"a": 6.914, "c": 19.917}, "sites": [["Cr", "6c", 0, 0, 0.1663], ["I", "18f", 0.0014, 0.3518, 0.4212]], "relaxed_in": "r²SCAN+U+rVV10 (U = 1 eV on Cr)", "starting_structure": "a calculated one from the Open Quantum Materials Database"}}, "ground_state": {"method": "r²SCAN+U+rVV10", "program": "dft", "energy_above_hull_meV_per_atom": 0, "magnetic_order": "ferromagnetic"}, "notes_on_the_results": {"notes": ["Where the edges lie is less sure than the gap, since other valleys may come close.", "In HSE06, by the DFT code, at the same positions and without spin–orbit coupling, the layer's gap is 2.00 eV. The crystal's gap in HSE06 is 1.81 eV.", "In the DFT code's r²SCAN+U+rVV10, the layer's gap is 1.00 eV with spin–orbit coupling and 1.38 eV without. The run with the coupling was started with the spins along the layer's normal."]}, "run_times": {"this_property": ["r²SCAN+U+rVV10 single point, 6 runs (8 atoms, spin-polarised): from 16 s (4×4×4 k-mesh) to 23 s (16 k-points, cell with vacuum) on 4 vCPUs (AMD EPYC), summing to 2.0 min.", "r²SCAN+U+rVV10 single point, 2 runs (8 atoms, 4×4×4 k-mesh, spin-polarised): 13 to 14 s each on 16 vCPUs (AMD EPYC).", "r²SCAN+U+rVV10 relaxation in a fixed cell, 2 runs (8 atoms, 16 k-points, spin-polarised, cell with vacuum, 4 steps): 9 to 11 s each on 16 vCPUs (AMD EPYC).", "r²SCAN+U+rVV10 single point with band energies, 4 runs (8 atoms, 16 k-points, spin-polarised, cell with vacuum): from 13 s (bands at 12 k-points) to 17 s (bands at 28 k-points) on 16 vCPUs (AMD EPYC), summing to 60 s.", "r²SCAN+U+rVV10 single point with band energies (8 atoms, 12 k-points, bands at 9 k-points, spin-polarised, cell with vacuum): 39 s on 4 vCPUs (AMD EPYC).", "HSE06 single point with band energies, 2 runs (8 atoms, spin-polarised): 27 s (3×3×3 k-mesh, bands at 1 k-point) and 57 s (12 k-points, bands at 3 k-points, cell with vacuum) on 16 vCPUs (AMD EPYC).", "r²SCAN+U+rVV10+SOC single point with band energies, 2 runs (8 atoms, 12 k-points, cell with vacuum): 2.0 min (bands at 9 k-points) and 3.0 min (with a search for the band edges over many further k-points) on 16 vCPUs (AMD EPYC).", "Together these used 2.4 vCPU-hours."]}}